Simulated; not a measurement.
{"formula": "Ca2In9Ga", "space_group": "P4/mmm", "property": "electric field gradients and quadrupole couplings", "method": {"name": "r²SCAN", "program": "dft", "known_error": "In our tests on 74 crystals, 83 quadrupole couplings of various elements lay typically 10% from the measured ones, and within 25% four times in five, though small ones can be far off."}, "notes": ["The gradients are for atoms at rest. Vzz is the tensor's principal value of largest size. A coupling is the size of eQVzz/h, for the isotope's tabulated quadrupole moment Q (Stone, IAEA, INDC(NDS)-0833, 2021). A site's number counts its element's sites in the structure's order.", "Spin–orbit coupling is left out, which can move the gradients at and beside In. In our tests it moved some heavy elements' by next to nothing, and Bi's in Bi₂Se₃ by over half."], "caution": "Some of these results are doubtful; see the notes after them.", "values": {"sites": {"Ca": {"Vzz_1e21_V_per_m2": null}, "In1": {"Vzz_1e21_V_per_m2": -5.02, "asymmetry": 0.0, "isotope": "115In", "quadrupole_coupling_size_MHz": 93.7, "highest_NQR_line_MHz": 15.6}, "In2": {"Vzz_1e21_V_per_m2": 5.77, "asymmetry": 0.61, "isotope": "115In", "quadrupole_coupling_size_MHz": 108, "highest_NQR_line_MHz": 17.4}, "In3": {"Vzz_1e21_V_per_m2": 7.86, "asymmetry": 0.0, "isotope": "115In", "quadrupole_coupling_size_MHz": 147, "highest_NQR_line_MHz": 24.4}, "In4": {"Vzz_1e21_V_per_m2": 2.68, "asymmetry": 0.77, "isotope": "115In", "quadrupole_coupling_size_MHz": 49.9, "highest_NQR_line_MHz": 7.91}, "Ga": {"Vzz_1e21_V_per_m2": 0.81, "asymmetry": 0.0, "Vzz_axis": "along c", "isotope": "69Ga", "quadrupole_coupling_size_MHz": 3.36, "highest_NQR_line_MHz": 1.68}}}, "structure": {"cell": {"a": 4.655, "c": 14.036}, "sites": [["Ca", "2g", 0, 0, 0.3294], ["In", "1c", 0.5, 0.5, 0], ["In", "2e", 0, 0.5, 0.5], ["In", "2h", 0.5, 0.5, 0.3379], ["In", "4i", 0, 0.5, 0.1579], ["Ga", "1a", 0, 0, 0]], "relaxed_in": "r²SCAN", "starting_structure": "a calculated one from the Alexandria database"}, "ground_state": {"method": "r²SCAN", "program": "dft", "energy_above_hull_meV_per_atom": 59, "magnetic_order": "none"}, "notes_on_the_results": {"notes": ["In 10²¹ V/m², Vzz comes out as +0.14 (asymmetry 0.00) at Ca. That isn't given as a value, since it changes much with the k-points.", "At Ga, a coarser mesh of k-points changes the gradient by 21%.", "By Löwdin's projections, Ga's p orbital along the axis of Vzz holds 0.54 electrons, and the two across it 0.57 each on average. These counts move charge from anions to cations, so they compare only between sites with like neighbours, and to about 0.03 electron. In our tests an imbalance of under 0.2 electron followed the gradient poorly.", "At In1, In2, In3 and In4, a coarser mesh of k-points may change the gradient by up to a quarter, or by 0.04 × 10²¹ V/m² where it is small."]}, "run_times": {"this_property": ["r²SCAN single point with electric field gradients (12 atoms, 588 k-points): 27 s on 16 vCPUs (Intel Xeon).", "r²SCAN single point with electric field gradients (12 atoms, 288 k-points): 47 s on 4 vCPUs (Intel Xeon).", "r²SCAN single point (12 atoms, 288 k-points): 75 s on 4 vCPUs (Intel Xeon).", "Together these used 15 vCPU-minutes."]}}